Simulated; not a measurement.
{"formula": "SrIn2", "space_group": "P6_3/mmc", "property": "Bader charges", "method": {"name": "r²SCAN, with Bader's analysis of the density", "program": "our DFT code", "known_error": "In our tests on over 100 crystals, our DFT code's and VASP's mean charges of an element differed by 0.01 e in the median, and by about 0.3 e at most, in perchlorates, where our DFT code's match a calculation with all the electrons."}, "notes": ["A Bader charge is not an oxidation state: in a salt it's usually smaller, and in an alloy it also counts how the atoms share the space.", "Our own script averages the atoms' charges, and gives any maximum of the density on a bond between two like atoms of a non-metal or metalloid to those atoms.", "Electrons between the atoms, as in an electride, count as an atom's unless the density has a maximum there."], "caution": "The crystal's structure or ground state is in some doubt; see the notes after the results.", "structure": {"cell": {"a": 5.037, "c": 8.135}, "sites": [["Sr", "2b", 0, 0, 0.25], ["In", "4f", "1/3", "2/3", 0.0471]], "relaxed_in": "r²SCAN", "starting_structure": "a calculated one from the Materials Project"}, "values": {"mean_charges_e": {"Sr": 1.32, "In": -0.66}, "mean_basin_volumes_Å3": {"Sr": 20.9, "In": 34.3}}, "ground_state": {"method": "r²SCAN", "program": "our DFT code", "energy_above_hull_meV_per_atom": 0, "magnetic_order": "none"}, "notes_on_the_results": {"notes": ["The remaining notes are on the crystal's structure and ground state.", "Learned potentials relaxed some other structures of this formula and put them higher, and DFT didn't calculate them, so one may still be lower."]}, "run_times": {"this_property": ["Our DFT code, r²SCAN single point with Bader charges (6 atoms, 600 k-points): 11 s on 4 vCPUs (Intel Xeon)."]}}